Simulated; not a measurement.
{"formula": "La2Ir9Al16", "space_group": "Immm", "property": "optical response and colour of a metal", "method": {"name": "r²SCAN", "program": "dft", "known_error": "In our tests on 21 metals, its reflectance near 633 nm missed the measured one by 4 percentage points in the median, but by 19 to 28 in copper, TiN and AuAl₂, and in an earlier test by 38 in VN."}, "notes": ["The spectrum is that of independent particles, without local fields or spin–orbit coupling. The free electrons' damping isn't calculated, but taken as 0.1 eV. The transitions between bands are smeared by 0.1 eV, and their lifetimes, which would smooth peaks and dips, are left out.", "A reflectance is a flat surface's at normal incidence, and the colour is that of its mirror reflection in daylight. They and ε are means over polarisations. The film is free-standing and has that mean ε, and the sunlight is AM1.5G. The sphere is far smaller than the wavelength, and a value for a range is a mean over photon energy.", "r²SCAN misplaces the f levels of La, so the transitions from or to them are unreliable.", "The lowest plasmon is taken as the first energy at which ε₁ rises through zero with an ε₂ under 2, or under 5 if that zero is sharp. The strongest peak of energy loss can lie far higher. Over 8 eV ε₁ often grazes zero, so the plasmon can be many eV wide, and another zero could have counted. Its energy hasn't been tested against measurement."], "values": {"unscreened_plasma_energy_of_free_electrons_eV": 3.7, "least_unscreened_plasma_energy_over_polarisations_eV": 1.77, "polarisation_of_plasmon_and_onset": "along a", "lowest_plasmon_eV": 16.71, "interband_onset_eV": null, "reflectance_percent": {"450 nm": 44, "550 nm": 46, "633 nm": 49, "650 nm": 49}, "permittivity_at_633_nm": {"ε1": 1.8, "ε2": 16}, "interband_ε2": {"0.5 eV": 47, "0.75 eV": 29, "1 eV": 29, "1.25 eV": 25, "1.5 eV": 20, "2 eV": 16, "3 eV": 13, "5 eV": 9.5}, "colour_CIELAB": {"L*": 74, "a*": 3, "b*": 3, "C*": 4}, "sunlight_absorbed_by_an_opaque_piece_percent": 46, "daylight_through_a_10_nm_film_percent": 31, "width_of_hyperbolic_range_eV": 0.0, "absorption_of_a_small_sphere_in_water_um2_per_um3": {"400 to 700 nm": 16, "700 to 1350 nm": 6.0}, "mean_interband_ε2_from_800_to_2500_nm": 29}, "structure": {"cell": {"a": 4.127, "b": 11.29, "c": 18.817}, "sites": [["La", "4i", 0, 0, 0.2341], ["Ir", "2a", 0, 0, 0], ["Ir", "4h", 0, 0.2899, 0.5], ["Ir", "4j", 0.5, 0, 0.3827], ["Ir", "8l", 0, 0.3166, 0.339], ["Al", "4g", 0, 0.3802, 0], ["Al", "4j", 0.5, 0, 0.0823], ["Al", "8l", 0, 0.1248, 0.4003], ["Al", "8l", 0, 0.1734, 0.0836], ["Al", "8l", 0, 0.3053, 0.2044]], "relaxed_in": "r²SCAN", "starting_structure": "a guess, made by putting other elements into another crystal's structure, and relaxing or resizing it with learned potentials"}, "ground_state": {"method": "r²SCAN", "program": "dft", "energy_above_hull_meV_per_atom": 2, "magnetic_order": "none"}, "notes_on_the_results": {"notes": ["The free electrons' plasma energy is 3.70 eV (5.5 along a, 2.8 along b and 1.8 along c). The plasmon is given for light polarised along a, where the crystal conducts best. That polarisation's ε₁ first rises through zero at 2.22 eV, but with an ε₂ of 12 that is too damped to count as a plasmon. The lowest zero that is sharp, or has little loss, is the plasmon at 16.71 eV.", "For light polarised along a, the ε₂ of the transitions between bands is already over 1 at 0.3 eV, the lowest energy that is looked at, so no onset is given. A clear window, in which it stays under 1 just above the plasmon, is looked for only where the plasmon lies under 5 eV.", "At 633 nm, by axis, ε is −2.4 + 12i along a, 0.41 + 20i along b and 7.5 + 16i along c. Depending on the polarisation, it reflects 50% along a, 54% along b and 45% along c, a contrast of 9 points.", "The absorption of a small sphere of it in water has no strong, clear peak between 0.5 and 5 eV, but rises to 47 μm² per μm³ by 5 eV. The sphere's plasmon needs ε₁ near −3.5 and a small ε₂.", "From 0.33 eV to 2.31 eV, ε₁ is negative for one polarisation and positive for another, and that is the widest of several such stretches. But to count as hyperbolic it has to be larger in size than ε₂ in both, and no such range is 0.05 eV wide. Within that stretch it comes nearest at 0.80 eV, where ε is −44 + 29i along a, −2.9 + 37i along b and 21 + 26i along c."]}, "run_times": {"this_property": ["r²SCAN single point with independent-particle optics (27 atoms, 192 k-points, 96-point k-mesh for the optics, 316 bands, k·p interpolation between the k-points): 96 s on 16 vCPUs (AMD EPYC)."]}}